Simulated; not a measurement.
{"formula": "ZnNbO3F", "space_group": "C2/m", "property": "surface energy and band edges", "of": {"face": "(2 0 -1)", "termination": "F, with Zn at 0.62 Å and 2 O at 1.83 Å beneath it as cut"}, "method": {"name": "r²SCAN on a slab, with HSE06 for the band edges that are marked so", "program": "dft", "known_error": "In our tests on ten faces, ionisation energies were on average 0.4 eV off in HSE06 and 0.8 in r²SCAN, and up to 1.1 and 1.7 too low (MgO), and seven faces' affinities 0.3 and 0.4 eV off on average, and up to 0.9 and 1.2; the surface energy is untested."}, "notes": ["The band edges are the crystal's own, and leave out the face's states in the gap.", "The cut isn't flat, but goes round some atoms.", "The slab is bare and stoichiometric. A learned potential (PET-OMat) chose its cut and starting positions, from which r²SCAN relaxed it, with its middle held. A reconstruction may have been missed.", "The remaining notes are on the crystal's structure and ground state.", "In a wide-gap oxide of Ti, V, Nb, Ta, Mo or W, the gap in r²SCAN is typically 0 to 15% below the measured edge of absorption, by our tests."], "structure": {"cell": {"a": 13.351, "b": 3.801, "c": 6.634, "beta": 107.28}, "sites": [["Zn", "4i", 0.0891, 0, 0.203], ["Nb", "4i", 0.1824, 0, 0.7856], ["O", "4i", 0.0661, 0, 0.8831], ["O", "4i", 0.1286, 0, 0.5078], ["O", "4i", 0.2748, 0, 0.1481], ["F", "4i", 0.3467, 0, 0.7843]], "relaxed_in": "r²SCAN", "starting_structure": "a calculated one from the Open Quantum Materials Database", "slab": {"atoms": 36, "thickness_A": 16.1, "surface_cell": {"a": 3.8, "b": 8.12, "gamma": 76.5}}}, "values": {"surface_energy_J_per_m2": 0.69, "ionisation_energy_eV": 7.46, "electron_affinity_eV": 3.3, "ionisation_energy_hse06_eV": 8.36, "electron_affinity_hse06_eV": 2.95, "gap_at_face_eV": 4.05, "empty_surface_states_below_conduction_bottom_eV": 0.11, "tensile_surface_stress_averaged_over_directions_N_per_m": 1.2, "outer_atoms_move_out_from_slab_middle_A": {"F": 0.0}}, "ground_state": {"method": "r²SCAN", "program": "dft", "energy_above_hull_meV_per_atom": 21, "magnetic_order": "none"}, "notes_on_the_results": {"notes": ["The cut breaks 6.7 Nb–F (2.20 Å) and 6.7 Zn–O (2.05 Å) bonds per nm², besides 6.7 Zn–O (2.61 Å) contacts, for the two new faces together.", "The remaining notes are on the crystal's structure and ground state.", "The crystal's relaxation began in space group P-1 with 12 atoms in the primitive cell, and ended within 0.03 Å of the higher symmetry of space group C2/m."]}, "run_times": {"this_property": ["The learned potential PET-OMat, first guess at the structure, which DFT may not use (12 atoms): 10 s on 4 vCPUs (AMD EPYC).", "The learned potential PET-OMat, screening and relaxations of candidate slabs, 3 runs (at most 128 atoms): from 86 s (1 face) to 13 min (15 faces) on 16 vCPUs (AMD EPYC), summing to 17 min.", "r²SCAN relaxation in a fixed cell, 6 runs (cell with vacuum): from 9 s (24 atoms, 15 k-points, 5 steps) to 24 s (36 atoms, 15 k-points, 9 steps) on 16 vCPUs (AMD EPYC), summing to 89 s.", "r²SCAN single point, 5 runs (cell with vacuum): from 9 s to 16 s (both of those: 36 atoms, 18 k-points) on 16 vCPUs (AMD EPYC), summing to 58 s.", "r²SCAN single point, 7 runs: from 16 s (12 atoms, 72 k-points) to 27 s (24 atoms, 18 k-points, cell with vacuum) on 4 vCPUs (Intel Xeon), summing to 2.4 min.", "r²SCAN single point with band energies, 3 runs (36 atoms, bands at 35 k-points, cell with vacuum): from 23 s to 25 s (both of those: 18 k-points) on 16 vCPUs (AMD EPYC), summing to 73 s.", "r²SCAN single point with band energies, 2 runs (12 atoms, bands at 1 k-point): 7 s (48 k-points) and 8 s (45 k-points) on 4 vCPUs (Intel Xeon).", "HSE06 single point with band energies (12 atoms, 45 k-points, bands at 7 k-points): 14 s on 16 vCPUs (AMD EPYC).", "HSE06 single point, 3 runs (24 atoms, 8 k-points, cell with vacuum): 26 s each on 16 vCPUs, summing to 78 s.", "Together these used 6.0 vCPU-hours.", "These runs were for 3 cuts of its faces together."]}}